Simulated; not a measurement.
{"formula": "VCo3", "space_group": "P6_3/mmc", "property": "relaxed structure and ground state", "method": {"name": "r²SCAN", "program": "VASP 6.6.1", "in_general": "The crystal is relaxed with density functional theory in VASP, a plane-wave PAW code, using r²SCAN, a meta-GGA functional, with spin. DFT starts from a learned potential's guess (PET-MAD or PET-OMat) where that lies near the starting structure, and from the starting structure too where the guess goes far. A few collinear magnetic orders are tried wherever a moment survives, and the relaxation keeps the starting symmetry unless such an order lowers it. All this is at 0 K, for perfectly ordered crystals, without zero-point energy, spin–orbit coupling, a Hubbard U or long-range dispersion forces. VASP gives the energies, forces and stresses, and our own optimiser moves the atoms and the cell, with the stress corrected for the finite cutoff.", "caveats": ["In our tests r²SCAN made most magnetic metals' net moments too large, a few by over half. A weak moment can be several times too large, and even a large one may not be real.", "r²SCAN puts the magnetic metals Cr, Fe and Co too low in energy beside many of their compounds, so one that has been made can seem unstable, most of all where that element is among its competing phases. In our tests, the formation energies of CoSb, Co₂P, Zr₂Co, HfCo₂, FeGe, FeSi and Cr₃Si lay about 0.1 to 0.2 eV per atom above measured ones, but those of Pt's alloys with Cr or Fe (CrPt₃, FePt, FePt₃ and Fe₃Pt) lay about as far below."]}, "notes": ["r²SCAN puts the magnetic metals Cr, Fe and Co too low in energy beside many of their compounds, so one that has been made can seem unstable, most of all where that element is among its competing phases. In our tests, the formation energies of CoSb, Co₂P, Zr₂Co, HfCo₂, FeGe, FeSi and Cr₃Si lay about 0.1 to 0.2 eV per atom above measured ones, but those of Pt's alloys with Cr or Fe (CrPt₃, FePt, FePt₃ and Fe₃Pt) lay about as far below.", "In our tests r²SCAN made most magnetic metals' net moments too large, a few by over half. A weak moment can be several times too large, and even a large one may not be real."], "values": {"volume_Å3_per_atom": 10.83, "density_g_per_cm3": 8.73, "formation_energy_eV_per_atom": -0.041, "cohesive_energy_eV_per_atom": 4.73, "band_gap_eV": 0.0, "magnetic_order": "ferrimagnetic", "net_spin_moment_μB_per_formula_unit": 1.88, "largest_atomic_spin_moment_μB": 1.2}, "structure": {"cell": {"a": 4.974, "c": 12.129}, "sites": [["V", "2b", 0, 0, 0.25], ["V", "4f", "1/3", "2/3", 0.089], ["Co", "6h", 0.5042, 0.0084, 0.25], ["Co", "12k", 0.1664, 0.3328, 0.5827]], "relaxed_in": "r²SCAN", "starting_structure": "a calculated one from the Materials Project", "before_relaxation": {"space_group": "P6_3/mmc", "cell": {"a": 4.924, "c": 12.012}, "sites": [["V", "2b", 0, 0, 0.25], ["V", "4f", "1/3", "2/3", 0.089], ["Co", "6h", 0.5047, 0.0094, 0.25], ["Co", "12k", 0.1662, 0.3324, 0.5825]]}}, "notes_on_the_results": {"notes": ["Relaxed VCo₃: space group P6_3/mmc, 24 atoms in the primitive cell, 10.83 Å³ per atom, 8.73 g/cm³", "Neighbours: V1 has 12 Co at 2.49 Å [anticuboctahedron]. V2 has 12 Co (3 at 2.45, 6 at 2.49 and 3 at 2.53 Å) [cuboctahedron]. Co1 has 8 Co (2 at 2.42, 4 at 2.48 and 2 at 2.55 Å) and 4 V (2 at 2.45 and 2 at 2.49 Å) [anticuboctahedron]. Co2 has 8 Co (2 at 2.46, 4 at 2.48 and 2 at 2.49 Å) and 4 V (3 at 2.49 and 1 at 2.53 Å) [cuboctahedron]. The shortest V–V distance is 3.47 Å.", "Formation energy: −0.041 eV per atom, from bcc V (space group Im-3m) and ferromagnetic fcc Co (space group Fm-3m, lower in r²SCAN than its usual form).", "Cohesive energy: 4.73 eV per atom, from free atoms. The elements' own are V 4.65, Co 4.70. These all leave out spin–orbit coupling, which usually lowers a free atom's energy more than a bound one's, and so would probably lower the crystal's cohesive energy by up to about 0.08 eV per atom.", "Magnetism: undecided, since a search that included doubled cells couldn't be completed, and an order in one may lie lower. The results here are for the lowest order that was found without doubling the cell, which is ferrimagnetic, with a net moment of 1.88 μB per formula unit (μ₀M = 0.505 T). Spins are parallel out to 2.42 Å, and opposed in all of the Co1–V2 pairs at 2.45 Å and in none of the Co2–Co2 pairs at 2.46 Å. The moments within atomic spheres, whose radii are about 0.4 of each atom's shortest bond and so grow with it, are V1 −1.20, V2 −1.09, Co1 1.07, Co2 1.20 μB.", "This is the lowest state found from 34 collinear starts (four more did not converge). On the structure relaxed from parallel spins, rougher runs with fewer k-points give the states these energies in meV per V or Co atom, by the share of pairs that are opposed: this order (all of Co1–V2 at 2.45 Å, none of Co2–Co2 at 2.46 Å and none of V1–V1 at 6.06 Å), 0; all of Co1–V2 at 2.45 Å, all of Co2–Co2 at 2.46 Å and all of V1–V1 at 6.06 Å (0.7 μB on V), +30; half of Co1–V2 at 2.45 Å, none of Co2–Co2 at 2.46 Å and none of V1–V1 at 6.06 Å (0.2 to 1.0 μB on V), +33. Some spins of a parallel start turned over by themselves, so there is no relaxed parallel state to compare with. The list leaves out further states, from +35 up.", "Band gap (r²SCAN): none, so it is a metal. The density of states at the Fermi level, averaged over about 0.1 eV, is 0.73 per eV per atom. Its spin polarisation is 91%, in favour of the minority spin."]}, "run_times": {"this_calculation": ["VASP, r²SCAN single point, 2 runs (24 atoms, light settings): 24 min (32 k-points, spin-polarised) and 42 min (147 k-points) on 4 vCPUs (AMD EPYC).", "VASP, r²SCAN single point, 34 runs (24 atoms, spin-polarised): from 13 min (147 k-points, light settings) to 4.4 h (256 k-points) on 16 vCPUs, summing to 54 h.", "The learned potential PET-OMat, finite-difference Hessian to precondition DFT's relaxation, 2 runs (24 atoms): 9 s each on 4 vCPUs (Intel Xeon).", "VASP, r²SCAN relaxation, 2 runs (24 atoms, 108 k-points, spin-polarised): 3.6 h (3 steps) and 5.6 h (7 steps) on 16 vCPUs (AMD EPYC).", "VASP, r²SCAN single point, with its SCF unconverged, 6 runs (24 atoms, 147 k-points, spin-polarised, light settings): 3.0 to 4.7 h each on 16 vCPUs, summing to 25 h.", "VASP, check of an input that wasn't run, unfinished, 3 runs: 2 to 3 s each on 16 vCPUs (AMD EPYC), summing to 7 s.", "VASP, r²SCAN single point, unfinished, 3 runs (spin-polarised): from 6.0 h (48 atoms, 98 k-points, light settings) to 6.0 h (24 atoms, 256 k-points) on 16 vCPUs (AMD EPYC), summing to 18 h.", "VASP, r²SCAN single point with band energies (24 atoms, 256 k-points, bands at 72 k-points, spin-polarised): 2.4 h on 16 vCPUs (AMD EPYC).", "Together these used 1736 vCPU-hours."]}}